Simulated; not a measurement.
{"formula": "LaRhO3", "space_group": "Pnma", "property": "band gap", "method": {"name": "HSE06, without phonons or spin–orbit coupling, but for the values that name the coupling", "program": "dft", "known_error": "In our tests on 13 compounds of Ru, Rh or Os without moments, to which it gave under 2.3 eV, HSE06's gap was always wider than the measured one, by 0.35 eV on average."}, "caution": "The crystal's structure or ground state is in some doubt; see the notes after the results.", "structure": {"cell": {"a": 5.75, "b": 7.904, "c": 5.517}, "sites": [["La", "4c", 0.0616, 0.25, 0.4843], ["Rh", "4a", 0, 0, 0], ["O", "4c", 0.476, 0.25, 0.5967], ["O", "8d", 0.2005, 0.5494, 0.6953]], "relaxed_in": "r²SCAN", "starting_structure": "a measured one from the Crystallography Open Database"}, "values": {"band_gap_eV": 2.13, "gap_type": "direct", "valence_top_at": "Γ", "conduction_bottom_at": "Γ", "least_direct_gap_eV": 2.13, "band_gap_with_spin_orbit_eV": 2.12}, "measured": ["Measured: band gap 1.6 eV (perovskite, approximate value).", "Measured: band gap 1.35 eV.", "Measured: band gap 1.6 eV."], "ground_state": {"method": "r²SCAN", "program": "dft", "energy_above_hull_meV_per_atom": 0, "band_gap_eV": 0.84, "magnetic_order": "none"}, "notes_on_the_results": {"notes": ["The gap with spin–orbit coupling is HSE06's, less the 0.01 eV that the coupling takes from the gap in r²SCAN on this structure.", "The remaining notes are on the crystal's structure and ground state.", "Learned potentials relaxed some other structures of this formula and put them higher, and DFT didn't calculate them, so one may still be lower."]}, "run_times": {"this_property": ["HSE06 single point with band energies (20 atoms, 64 k-points, bands at 1 k-point): 3.4 min on 16 vCPUs (AMD EPYC).", "r²SCAN+SOC single point with band energies (20 atoms, 72 k-points, with a search for the band edges): 9.4 min on 16 vCPUs (AMD EPYC).", "Together these used 3.4 vCPU-hours.", "Of these, the runs added for a study of the band edges with spin–orbit coupling used 2.5 vCPU-hours."]}}